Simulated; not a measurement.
{"formula": "AgZnGa6", "space_group": "C2/m", "property": "optical response and colour of a metal", "method": {"name": "r²SCAN", "program": "dft", "known_error": "In our tests on 21 metals, its reflectance near 633 nm missed the measured one by 4 percentage points in the median, but by 19 to 28 in copper, TiN and AuAl₂, and in an earlier test by 38 in VN."}, "notes": ["The spectrum is that of independent particles, without local fields or spin–orbit coupling. The free electrons' damping isn't calculated, but taken as 0.1 eV. The transitions between bands are smeared by 0.1 eV, and their lifetimes, which would smooth peaks and dips, are left out.", "A reflectance is a flat surface's at normal incidence, and the colour is that of its mirror reflection in daylight. They and ε are means over polarisations. The film is free-standing and has that mean ε, and the sunlight is AM1.5G. The sphere is far smaller than the wavelength, and a value for a range is a mean over photon energy.", "The lowest plasmon is taken as the first energy at which ε₁ rises through zero with an ε₂ under 2, or under 5 if that zero is sharp. The strongest peak of energy loss can lie far higher. Over 8 eV ε₁ often grazes zero, so the plasmon can be many eV wide, and another zero could have counted. Its energy hasn't been tested against measurement."], "structure": {"cell": {"a": 11.098, "b": 4.42, "c": 6.886, "beta": 120.32}, "sites": [["Ag", "2a", 0, 0, 0], ["Zn", "2d", 0, 0.5, 0.5], ["Ga", "4i", 0.1158, 0, 0.4737], ["Ga", "4i", 0.28, 0, 0.1197], ["Ga", "4i", 0.377, 0, 0.7697]], "relaxed_in": "r²SCAN", "starting_structure": "a calculated one from the Alexandria database"}, "values": {"unscreened_plasma_energy_of_free_electrons_eV": 6.64, "least_unscreened_plasma_energy_over_polarisations_eV": 5.7, "polarisation_of_plasmon_and_onset": "in the direction in which the crystal conducts best", "lowest_plasmon_eV": 13.35, "interband_onset_eV": null, "reflectance_percent": {"450 nm": 81, "550 nm": 81, "633 nm": 80, "650 nm": 80}, "permittivity_at_633_nm": {"ε1": -32, "ε2": 32}, "interband_ε2": {"0.5 eV": 178, "0.75 eV": 100, "1 eV": 77, "1.25 eV": 64, "1.5 eV": 50, "2 eV": 31, "3 eV": 10, "5 eV": 2.9}, "plasmonic_quality_−ε1/ε2_at_633_nm": 0.98, "colour_CIELAB": {"L*": 92, "a*": -1, "b*": 0, "C*": 1}, "sunlight_absorbed_by_an_opaque_piece_percent": 19, "daylight_through_a_10_nm_film_percent": 11, "width_of_hyperbolic_range_eV": 0.0, "absorption_of_a_small_sphere_in_water_um2_per_um3": {"400 to 700 nm": 6.0, "700 to 1350 nm": 1.8}, "mean_interband_ε2_from_800_to_2500_nm": 86}, "ground_state": {"method": "r²SCAN", "program": "dft", "energy_above_hull_meV_per_atom": 103, "magnetic_order": "none"}, "notes_on_the_results": {"notes": ["The free electrons' plasma energy is 6.64 eV (7.2 along b, 6.9 at 28° from c and 5.7 at 58° from a). The plasmon is given for light polarised in the direction in which the crystal conducts best. With the transitions between bands, the lowest plasmon lies at 13.35 eV, where that polarisation's ε₁ rises through zero and ε₂, with the free electrons' part, is 0.37.", "For light polarised in the direction in which the crystal conducts best, the ε₂ of the transitions between bands is already over 1 at 0.3 eV, the lowest energy that is looked at, so no onset is given. A clear window, in which it stays under 1 just above the plasmon, is looked for only where the plasmon lies under 5 eV.", "At 633 nm, by axis, ε is −41 + 31i along b, −34 + 31i at 23° from c and −20 + 35i at 53° from a. Depending on the polarisation, the reflectance runs from 74 to 84%, a contrast of 10 points.", "The absorption of a small sphere of it in water has no strong, clear peak between 0.5 and 5 eV, but rises to 79 μm² per μm³ by 5 eV. The sphere's plasmon needs ε₁ near −3.5 and a small ε₂."]}, "run_times": {"this_property": ["r²SCAN single point with independent-particle optics (8 atoms, 420 k-points, 99 bands, k·p interpolation between the k-points): 2.4 min on 4 vCPUs (AMD EPYC)."]}}